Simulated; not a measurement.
{"formula": "Ni7Ga", "space_group": "Fm-3m", "property": "magnetocrystalline anisotropy and orbital moments", "method": {"name": "r²SCAN with spin–orbit coupling, by second variation with a local stand-in for r²SCAN's exchange–correlation kernel in the spins' response", "program": "dft", "known_error": "We haven't tested its orbital moments against measurements."}, "notes": ["Orbital moments are means over a site's atoms, within atomic spheres, in second variation, and positive where parallel to the atom's spin.", "The finest k-mesh has 432 points, with 59 empty bands and a smearing of 0.1 eV.", "An element's sites are numbered as they come in the structure.", "The remaining notes are on the crystal's structure and ground state.", "r²SCAN can give a metal moments that are too large, or that the real one lacks, and can choose the wrong order."], "values": {"anisotropy_constant_MJ_per_m3": null, "spin_magnetisation_T": 0.56, "orbital_moments_μB": {"spins along a": {"Ni1": 0.059, "Ni2": 0.038}}}, "structure": {"cell": {"a": 7.019}, "sites": [["Ni", "4a", 0, 0, 0], ["Ni", "24d", 0, 0.25, 0.25], ["Ga", "4b", 0.5, 0.5, 0.5]], "relaxed_in": "r²SCAN", "starting_structure": "a calculated one from the Alexandria database"}, "ground_state": {"method": "r²SCAN", "program": "dft", "energy_above_hull_meV_per_atom": 17, "magnetic_order": "ferromagnetic"}, "notes_on_the_results": {"notes": ["Spin–orbit coupling is added to the collinear state by second variation. In r²SCAN the spin moments within atomic spheres are Ni1 0.88, Ni2 0.61 μB.", "The crystal and its order are cubic, so to second order in the coupling no direction is favoured. The fourth-order constant that is left isn't calculated. In a metal it is usually some hundredths of a MJ/m³, but can be much more where an atom has a large orbital moment."]}, "run_times": {"this_property": ["r²SCAN single point with force-theorem magnetic anisotropy (8 atoms, 432 k-points, spin-polarised): 37 s on 4 vCPUs (AMD EPYC)."]}}